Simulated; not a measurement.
{"step": "TaCl* → Ta* + Cl*", "covered_by": "Al*, 24 in the cell, or 17.2 a nm²", "face": "Al₃Ta(110)", "about": "Part of a network of reactions for the thermal atomic layer deposition of Al3Ta on itself. The slab was cut from the crystal at rev-vdW-DF2's lattice (a = 3.846, c = 8.550 Å), and is 8.1 Å thick, with its lowest 57% of atoms held and Al outermost. In rev-vdW-DF2 it had the lowest surface energy of 23 endings of 9 low-index faces that aren't polar, each in its smallest cell, at chemical potentials midway between those of the film's equilibria with its two neighbouring solids. In rev-vdW-DF2's tests of this slab with Cl, CO and an adatom, a finer k-mesh than the energies' moved an energy of adsorption by up to 0.01 eV (0.7%), a wider cell (where the site was the same) by 0.01 eV (0.6%), and more held layers by 0.04 eV (2.3%), where the percentages are of those energies' mean size.", "method": "Plane-wave PAW DFT in our DFT code. rev-vdW-DF2 made the structures and vibrations, from starts that learned potentials proposed, and r²SCAN+rVV10, optB88-vdW and RPBE are single points on those structures. optB88-vdW is close kin to rev-vdW-DF2, so their agreement shows little. RPBE has no dispersion, so it binds large fragments too weakly, to the slab and to each other. A star marks what is adsorbed. Energies are electronic, with no zero-point energy unless they say so. PET-MAD ran with D3 dispersion. The slab is Al66Ta18, with its lowest 48 atoms held, in a cell of 1.40 nm² by 27.5 Å, with a dipole correction. Its k-mesh is 2×2 shifted for structures and 3×3 for energies, which are extrapolated from a Gaussian smearing of 0.2 eV. Each energy had a search for lower electronic states. rev-vdW-DF2's also tested for a magnet, and the other methods have spin only where it found one. In a bond or a structure the slab's atoms are marked (s) and the layer's (l), and z is from the slab's highest atom under the layer alone. Atoms count as bonded within 1.22 times the sum of their covalent radii plus 0.1 Å, and hollows of different stacking aren't told apart. Wavenumbers are with the slab held still, so by the reduced mass the stretch of a bond to one of its atoms is too low, by up to about half where that atom is much the lighter. The layer is held still too, so the stretch of a heavy atom's bond to one of its light atoms can be several times too low. The layer serves as the surface. Its atoms stay near their places in the lowest arrangement found in which all touch the slab, and none of the slab's moves by over about 1.8 Å. Each energy is taken against that layer alone. Whatever the equation names is added to the whole layer. Whether such a layer would form, or last at a process's temperature, isn't tested here. Each reactant and product is at its lowest found, in a cell of its own with the whole layer.", "the_layer_alone_in_rev-vdW-DF2": {"copies_by_their_bonds": {"Al to 1 Al": 12, "Al to 5 Al": 6, "Al to 4 Al and 1 Ta": 6}, "contacts_of_bonding_length_between_copies": {"Al–Al": 72}}, "search": "The learned potential PET-MAD began 18 scans and 40 guesses with the bonds half made, and refined the lowest. DFT tried 3 of its lowest paths, and a lower one may exist. Moves between sites are taken to be faster than the step.", "known_errors": ["Against 15 barriers of small molecules on Ru, Rh, Ir and NiAl, derived from measurements (three are those of functionals that match molecular beams, one of them RPBE), the mean absolute error was 0.41 eV (46% of the mean size) in rev-vdW-DF2, 0.50 (55%) in r²SCAN+rVV10, 0.35 (39%) in optB88-vdW and 0.16 (18%) in RPBE. On average rev-vdW-DF2 put the 7 from the gas 0.56 eV (77%) too low, the 5 splittings on the surface 0.29 eV (31%) too low and the 3 recombinations 0.28 eV (22%) too high. In rev-vdW-DF2, 29 differences between them of over 0.2 eV (0.87 on average) were 58% off, and 86% had the right sign. So rev-vdW-DF2 missed our pass mark (0.2 eV and 25%, with differences under 50% off and 85% right in sign). RPBE met it. Trends between faces are barely tested. No measured case had a halogen, a precursor or a large ligand, or was on Mo or a silicide.", "In all 26 whole reactions that were checked against tabulated enthalpies (of metal halides, carbonyls and RuO₄), all four methods put the way from the gaseous precursor to the film too far uphill, by a mean 1.6 to 1.9 eV a molecule (47% to 57% of the mean size). Their spread doesn't show this error, and how it's shared among the steps is unknown.", "That check is of clean faces. Among spectators only two values were checked, water's binding among O on Ru and CO's barrier to burning among O on Rh (with 0.44 of a layer, against the measured 0.5), and the mean absolute error was 0.18 eV (20% of the mean size) in rev-vdW-DF2, 0.33 (37%) in r²SCAN+rVV10, 0.18 (21%) in optB88-vdW and 0.27 (30%) in RPBE. These are too few for a pass.", "A lower arrangement may exist. A fragment that is no step's reactant has seldom had such a start.", "Of 161 random states and tops on covered faces, a search twice as long from another seed found one lower by over 0.1 eV for 29 (18%), by 1.12 eV at most, and only a higher one for 25. It found one for 1 of the 2 that had none.", "In 14 random cases with no spin in the narrower cells, VASP's r²SCAN+rVV10 gave the saddles' heights over their two ends within 0.008 eV of this program's on average (1.0% of their mean size), and 0.04 eV at worst."], "outcome": "The top is a saddle that was converged on DFT's forces, with a negative curvature along its mode. DFT relaxations from its two sides gave the structures before and after it. Those could stop at 0.05 eV/Å, so either may be a shelf and no true minimum.", "top_above_the_reactants_eV": {"covered": {"r²SCAN+rVV10": 1.46, "optB88-vdW": 1.46, "RPBE": 1.41}, "clean": {"rev-vdW-DF2": 0.92, "r²SCAN+rVV10": 1.19, "optB88-vdW": 0.91, "RPBE": 1.05}}, "top_above_the_products_eV": {"covered": {"r²SCAN+rVV10": -0.05, "optB88-vdW": 0.22, "RPBE": -0.03}, "clean": {"rev-vdW-DF2": 0.16, "r²SCAN+rVV10": 0.16, "optB88-vdW": 0.14, "RPBE": 0.15}}, "reaction_energy_eV": {"covered": {"rev-vdW-DF2": 1.25, "r²SCAN+rVV10": 1.51, "optB88-vdW": 1.24, "RPBE": 1.44, "range": "0.27 eV, 20% of their mean size (0.27 eV without RPBE)", "signs": "agree"}, "clean": {"rev-vdW-DF2": 0.77, "r²SCAN+rVV10": 1.04, "optB88-vdW": 0.77, "RPBE": 0.9}}, "rise_of_the_top_from_the_clean_face_eV": {"r²SCAN+rVV10": 0.02, "optB88-vdW": 0.11, "RPBE": 0.18, "signs": "too near zero to tell"}, "rates": {"about": "By transition-state theory, at kT/h over the highest in free energy of the top and the two sides, with no tunnelling, diffusion or count of equivalent paths. Where two fragments meet, a constant is per site, and is to be multiplied by both coverages. The adsorbate's atoms vibrate harmonically on a rigid slab, with imaginary modes and those under 50 cm⁻¹ raised to that, which understates the entropy of what is loosely bound. They leave out the layer's own vibrations and the entropy of its arrangements.", "°C": [200, 300, 400], "forward": {"rev-vdW-DF2_zero_point_change_to_the_top_eV": -0.01, "rev-vdW-DF2_prefactor_over_the_top_at_300_°C_per_s": "2.1e+12", "log10_rate_constant_per_s": {"rev-vdW-DF2": [-2.2, 0.3, 2.1], "r²SCAN+rVV10": [-3.4, -0.6, 1.5], "optB88-vdW": [-3.1, -0.4, 1.5], "RPBE": [-2.7, 0.0, 1.8], "range": [1.2, 0.9, 0.6], "range_without_RPBE": [1.2, 0.9, 0.6]}}, "backward": {"rev-vdW-DF2_zero_point_change_to_the_top_eV": -0.01, "rev-vdW-DF2_prefactor_over_the_top_at_300_°C_per_s": "5.0e+12", "log10_rate_constant_per_s": {"rev-vdW-DF2": [11.5, 11.7, 11.9], "r²SCAN+rVV10": [13.0, 13.1, 13.1], "optB88-vdW": [10.5, 10.9, 11.2], "RPBE": [13.0, 13.0, 13.0], "range": [2.5, 2.2, 1.9], "range_without_RPBE": [2.5, 2.2, 1.9]}}}, "in_rev-vdW-DF2": {"apart": {"TaCl*": "Ta to 6 Al", "Ta*": "Ta to 8 Al", "Cl*": "Cl to 2 Al"}, "along_the_path": {"before": {"parting_Ta1–Cl2_Å": 2.3, "bonded": "Ta to 6 Al"}, "top": {"eV_against_the_top_on_the_structures_mesh": 0.0, "parting_Ta1–Cl2_Å": 3.52, "bonded": "Ta to 6 Al; Cl to 1 Al"}, "after": {"eV_against_the_top_on_the_structures_mesh": -0.3, "parting_Ta1–Cl2_Å": 5.3, "bonded": "Ta to 7 Al; Cl to 1 Al"}}, "at_the_top": {"bonds_to_the_slab_Å": {"Ta1–Al(l)": [2.56, 2.63, 2.67, 2.72, 2.76, 2.77], "Cl2–Al(l)": [2.24]}, "bader_charge_e": -1.92, "bader_charges_e": {"Ta1": -1.09, "Cl2": -0.82}, "work_function_eV": {"the_layer_alone": 4.35, "with_it": 4.43}, "wavenumbers_cm-1": "5i 53 88 120 139 245", "structure_Å": "Ta1 0.00 0.00 3.64; Cl2 2.95 -1.30 5.06; Al(l) 0.95 2.37 2.85; Al(l) -1.85 1.91 2.87; Al(l) 0.82 -2.29 2.64; Al(l) 2.01 0.07 1.81; Al(l) -0.67 0.03 1.17; Al(l) -1.91 -1.83 2.86; Al(l) 3.61 -1.99 3.03"}}, "notes": ["Where a top lies below the reactants or the products, the barrier is only the rise to the higher of those."], "doubts": ["Some of these results are doubtful; see the notes after them."], "notes_on_the_results": {"doubts": ["TaCl* moves distant atoms of the slab or the layer by up to 0.54 Å, so its energy may include a change of the face itself.", "Ta* moves distant atoms of the slab or the layer by up to 0.86 Å, so its energy may include a change of the face itself.", "In rev-vdW-DF2 1 of 3 starts of Ta* didn't stay as they were. The lowest of those moved an atom of the surface by 1.9 Å, 0.26 eV below the given state, which may be short-lived."]}, "run_times": ["a search for a fragment's layers with the learned potential PET-MAD (114 atoms): 2,377 s on 16 vCPUs (AMD EPYC).", "anneals by molecular dynamics, and relaxations with a learned potential, and not DFT (108 atoms): 143 s on one shared H100.", "relaxations with a learned potential, and not DFT (108 atoms): 1 s on one shared H100.", "rev-vdW-DF2 relaxation of a slab in our DFT code, 2 runs (108 atoms): 69 to 103 s each on 16 vCPUs (AMD EPYC, Intel Xeon).", "rev-vdW-DF2 single point on a slab in our DFT code, with a search for lower electronic states, 4 runs (108 to 110 atoms): 64 to 701 s each on 16 vCPUs (AMD EPYC, Intel Xeon).", "a search for a fragment's poses with the learned potential PET-MAD (110 atoms): 199 s on 16 vCPUs (Intel Xeon).", "a search for a step's saddles with the learned potential PET-MAD (110 atoms): 1,552 s on 16 vCPUs (Intel Xeon).", "rev-vdW-DF2 search for a saddle and its ends in our DFT code, with the learned potential PET-MAD choosing the steps (110 atoms): 1,949 s on 16 vCPUs (AMD EPYC).", "r²SCAN+rVV10 single point on a slab in our DFT code, with a search for lower electronic states, 2 runs (108 to 110 atoms): 134 to 146 s each on 16 vCPUs (AMD EPYC).", "optB88-vdW single point on a slab in our DFT code, with a search for lower electronic states, 2 runs (108 to 110 atoms): 74 to 81 s each on 16 vCPUs (Intel Xeon).", "RPBE single point on a slab in our DFT code, with a search for lower electronic states, 2 runs (108 to 110 atoms): 85 to 95 s each on 16 vCPUs (Intel Xeon).", "rev-vdW-DF2 force constants of an adsorbate by finite differences in our DFT code (110 atoms): 551 s on 16 vCPUs (Intel Xeon)."]}